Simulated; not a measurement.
{"formula": "PdAuF6", "space_group": "P-1", "property": "electric field gradients and quadrupole couplings", "method": {"name": "r²SCAN", "program": "dft", "known_error": "These runs use the DFT code's usual PAW data, as the ground state did."}, "notes": ["The gradients are for atoms at rest. Vzz is the tensor's principal value of largest size. A coupling is the size of eQVzz/h, for the isotope's tabulated quadrupole moment Q (Stone, IAEA, INDC(NDS)-0833, 2021). A site's number counts its element's sites in the structure's order.", "Spin–orbit coupling is left out, which can move the gradients at and beside Au. In our tests it moved some heavy elements' by next to nothing, and Bi's in Bi₂Se₃ by over half.", "The gradients are those of the magnetic state, whose order, uneven filling of the orbitals or slight distortion can give a site a gradient or an asymmetry that the structure's symmetry forbids. Where it makes a site's atoms differ, the largest is given. An NQR line leaves out the hyperfine field of that order, which would split it.", "The remaining notes are on the crystal's structure and ground state.", "With spin–orbit coupling a gap in r²SCAN is usually too narrow, so it needn't be nearer the real one than the gap without.", "r²SCAN can choose the wrong magnetic order, or give one to a crystal that really has none."], "caution": "The crystal's structure or ground state is in some doubt; see the notes after the results.", "values": {"sites": {"Pd": {"Vzz_1e21_V_per_m2": null}, "Au": {"Vzz_1e21_V_per_m2": -30.2, "asymmetry": 0.18, "Vzz_axis": "at 87° to its shortest bond (to F)", "isotope": "197Au", "quadrupole_coupling_size_MHz": 400, "highest_NQR_line_MHz": 201}, "F1": {"Vzz_1e21_V_per_m2": 20.0, "asymmetry": 0.63}, "F2": {"Vzz_1e21_V_per_m2": 22.6, "asymmetry": 0.44}, "F3": {"Vzz_1e21_V_per_m2": 23.9, "asymmetry": 0.09}}}, "structure": {"cell": {"a": 5.225, "b": 4.92, "c": 5.384, "alpha": 70.69, "beta": 69.62, "gamma": 59.08}, "sites": [["Pd", "1a", 0, 0, 0], ["Au", "1h", 0.5, 0.5, 0.5], ["F", "2i", 0.072, 0.7392, 0.7569], ["F", "2i", 0.2457, 0.61, 0.2237], ["F", "2i", 0.3549, 0.0493, 0.7775]], "relaxed_in": "r²SCAN", "starting_structure": "a calculated one from the Alexandria database"}, "ground_state": {"method": "r²SCAN", "program": "dft", "energy_above_hull_meV_per_atom": 53, "magnetic_order": "antiferromagnetic"}, "notes_on_the_results": {"notes": ["In 10²¹ V/m², Vzz comes out as −8.9 (asymmetry 0.20) at Pd. That isn't given as a value, since it's what is left of large parts that cancel, on which our codes have disagreed.", "By Löwdin's projections in the DFT code, Au's d orbitals hold 9.14 electrons, and dxy + dx²−y² − (dxz + dyz)/2 − dz² is −0.60, with z along the axis of Vzz. These counts move charge from anions to cations, so they compare only between sites with like neighbours, and to about 0.03 electron. A positive imbalance makes Vzz more positive, but uneven p orbitals, which aren't counted, often outweigh it.", "The gradient at Au is less sure than the known error says. Those of linear gold(I) were 11 to 38% too small, and those of square-planar gold(III) up to 1.9 mm/s off, most of all where the measured one is near zero.", "The remaining notes are on the crystal's structure and ground state.", "Started from a learned potential's guess instead, DFT relaxes the crystal into another form, with space group P-1 and 13.82 Å³ per atom, which is 9 meV per atom lower, and which the energy above the hull doesn't count.", "Without a U, the gap in r²SCAN of a compound with moments on an open d shell can be several times too narrow."]}, "run_times": {"this_property": ["r²SCAN single point with electric field gradients (16 atoms, 192 k-points, spin-polarised): 39 s on 16 vCPUs (Intel Xeon).", "r²SCAN single point (16 atoms, 192 k-points, spin-polarised): 45 s on 16 vCPUs (AMD EPYC).", "Together these used 22 vCPU-minutes."]}}